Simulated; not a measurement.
{"formula": "CaGeO3", "space_group": "Pnma", "property": "relaxed structure and ground state", "method": {"name": "r²SCAN+D4", "program": "dft", "in_general": "The crystal is relaxed with density functional theory in a plane-wave PAW code, using r²SCAN+D4, with spin. That is r²SCAN, a meta-GGA functional, with the D4 correction for dispersion forces. DFT starts from a learned potential's guess (PET-MAD or PET-OMat) where that lies near the starting structure, and from the starting structure too where the guess goes far. A few collinear magnetic orders are tried wherever a moment survives, and the relaxation keeps the starting symmetry unless such an order lowers it. All this is at 0 K, for perfectly ordered crystals, without zero-point energy, spin–orbit coupling or a Hubbard U. D4 adds an attraction between pairs of atoms, whose strength goes by their elements, their numbers of neighbours and their estimated charges, and a term for triples. For many elements the pairs' strength can change abruptly with the number of neighbours, which put steps of up to 40 meV per atom in the energies of their measured crystals as we scaled the cells. Such steps turned up with Be, Na, Mg, K, Ca, Cr, Mn, Fe, Co, Ni, Rb, Sr, Tc, Ru, Pd, In, Sn, Cs, Ba, Eu, Re, Os, Tl and Pb, though seldom with some of them. Smaller ones, of up to about 7 meV per atom, also turned up with some of the other elements, most often Mo and W."}, "notes": ["The dispersion term of r²SCAN+D4 can change abruptly with an atom's number of neighbours. As we scaled measured crystals' cells, this put steps of up to 25 meV per atom in the energies of some with Ca. We didn't check this crystal or its elements' references for such a step. One could make its cell and energy wrong."], "structure": {"cell": {"a": 5.275, "b": 7.432, "c": 5.249}, "sites": [["Ca", "4c", 0.0353, 0.25, 0.4929], ["Ge", "4a", 0, 0, 0], ["O", "4c", 0.4881, 0.25, 0.5681], ["O", "8d", 0.2143, 0.5354, 0.7134]], "relaxed_in": "r²SCAN+D4", "starting_structure": "a calculated one from the Materials Project", "before_relaxation": {"space_group": "Pnma", "cell": {"a": 5.374, "b": 7.553, "c": 5.332}, "sites": [["Ca", "4c", 0.0399, 0.25, 0.4917], ["Ge", "4a", 0, 0, 0], ["O", "4c", 0.484, 0.25, 0.5737], ["O", "8d", 0.2121, 0.5384, 0.7104]]}}, "values": {"volume_Å3_per_atom": 10.29, "density_g_per_cm3": 5.19, "formation_energy_eV_per_atom": -2.524, "band_gap_eV": 2.96, "least_direct_gap_eV": 3.04, "magnetic_order": "none"}, "notes_on_the_results": {"notes": ["Relaxed CaGeO₃: space group Pnma, 20 atoms in the primitive cell, 10.29 Å³ per atom, 5.19 g/cm³", "Neighbours: Ca has 10 O (8 at 2.32 to 2.59 and 2 at 2.91 to 2.96 Å) [2 more O at 3.12 Å]. Ge has 6 O (2 at 1.89 and 4 at 1.90 Å) [GeO₆ octahedron]. O1 has 2 Ge at 1.89 Å (158° apart) and 4 Ca (2 at 2.32 to 2.42 and 2 at 2.91 to 2.96 Å). O2 has 2 Ge at 1.90 Å (157° apart) and 3 Ca (1 at 2.33, 1 at 2.54 and 1 at 2.59 Å). The shortest Ca–Ge distance is 3.08 Å, Ca–Ca 3.67 Å and Ge–Ge 3.72 Å.", "Formation energy: −2.524 eV per atom, from fcc Ca (space group Fm-3m), Ge (space group Fd-3m) and O₂ molecules.", "Magnetism: no moments survive from a start with parallel spins.", "Band gap (r²SCAN+D4): 2.96 eV, indirect, from the zone-boundary point k = (0.5, 0, 0.5) to Γ. The least direct gap is 3.04 eV, at Γ. Here k is in the reciprocal axes of the conventional cell."]}, "run_times": {"this_calculation": ["r²SCAN+D4 single point, 2 runs (20 atoms): 11 s (200 k-points) and 12 s (54 k-points, spin-polarised) on 4 vCPUs (AMD EPYC).", "r²SCAN+D4 relaxation (20 atoms, 54 k-points, 5 steps): 11 s on 16 vCPUs (Intel Xeon).", "r²SCAN+D4 single point with band energies (20 atoms, 54 k-points, bands at 81 k-points): 24 s on 16 vCPUs (Intel Xeon).", "r²SCAN+D4 single point with band energies (20 atoms, 54 k-points, bands at 16 k-points): 7 s on 4 vCPUs (AMD EPYC).", "Together these used 11 vCPU-minutes."]}}